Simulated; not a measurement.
{"formula": "KAcCuO3", "space_group": "C2/m", "property": "relaxed structure and formation energy", "method": {"name": "r²SCAN+U (U = 3 eV on Cu)", "program": "dft", "known_error": "On oxides, oxysalts and halides of mono- and divalent Cu in our tests, each left out of the fit of its elements' energies, it missed measured formation enthalpies by 0.02 eV per atom on average."}, "notes": ["A learned potential took the relaxation's first steps, and DFT finished it. No distortion of lower symmetry was looked for, except any that an order of spins or orbitals brings, so the crystal may be unstable against one.", "The values with spin–orbit coupling rest on a further run, with no atom moved and the spins started along c. All the others leave it out.", "The hull is built from a list of measured and predicted phases of these elements, in the same method. Most of those were relaxed by a learned potential and then loosely by DFT, which in a few left the potential's cell as it was.", "The energies of the metals with a U, and of O₂, F₂ and Cl₂, each have a shift that is fitted to measured formation enthalpies.", "A label such as O1 counts that element's sites, in the structure's order.", "The formation energy is relative to bcc K, Cu's fitted energy, fcc Ac and O₂'s fitted energy.", "Our list of phases has no other structure of this formula, so none was compared.", "Actinium has no stable isotope, so this crystal is radioactive.", "Its gap is called direct or indirect in the zone of the magnetic cell, which is twice as large as the crystal's primitive cell and folds its bands.", "In our tests on ten oxides and oxychlorides of divalent Cu, the gap in r²SCAN with a U missed measured ones by 0.4 eV on average, and was from 1.0 too narrow to 0.4 too wide.", "r²SCAN+U can choose the wrong magnetic order, or give one to a crystal that really has none."], "caution": "Some of these results are doubtful; see the notes after them.", "structure": {"cell": {"a": 13.631, "b": 4.035, "c": 7.445, "beta": 106.92}, "sites": [["K", "4i", 0.1379, 0, 0.0663], ["Cu", "4i", 0.4932, 0, 0.7259], ["Ac", "4i", 0.1515, 0, 0.5919], ["O", "4i", 0.0071, 0, 0.2897], ["O", "4i", 0.3433, 0, 0.6371], ["O", "4i", 0.3585, 0, 0.2079]], "relaxed_in": "r²SCAN+U (U = 3 eV on Cu)", "before_relaxation": {"source": "a calculated one from the Alexandria database", "space_group": "C2/m", "cell": {"a": 13.577, "b": 4.086, "c": 7.571, "beta": 106.65}, "sites": [["K", "4i", 0.1377, 0, 0.0645], ["Cu", "4i", 0.4931, 0, 0.7193], ["Ac", "4i", 0.1505, 0, 0.5887], ["O", "4i", 0.0069, 0, 0.2902], ["O", "4i", 0.3429, 0, 0.6361], ["O", "4i", 0.3582, 0, 0.2137]]}}, "values": {"formation_energy_eV_per_atom": -2.214, "energy_above_hull_meV_per_atom": 6, "band_gap_eV": 1.67, "gap_is_direct": false, "least_direct_gap_eV": 1.72, "density_g_per_cm3": 6.4, "volume_Å3_per_atom": 16.32, "magnetic_order": "antiferromagnetic", "kind_of_order_is_decided_in_this_method": true, "net_moment_μB_per_formula_unit": 0.0, "formation_energy_with_spin_orbit_eV_per_atom": -2.214, "band_gap_with_spin_orbit_eV": 1.64, "dimensions_of_bonding": 3, "is_polar": false, "nearest_neighbours_Å": {"Cu–O": 1.94, "Ac–O": 2.52, "K–O": 2.77}, "neighbours": {"K": "7 O at 2.77 to 2.95 Å", "Cu": "4 O (1 at 1.94, 1 at 1.96 and 2 at 2.02 Å) [CuO₄ square]", "Ac": "7 O at 2.52 to 2.66 Å", "O1": "2 Cu at 2.02 Å (173° apart), 2 Ac at 2.52 and 2.56 Å and 2 K at 2.77 and 2.81 Å", "O2": "1 Cu at 1.96 Å, 3 Ac (1 at 2.54 and 2 at 2.66 Å) and 2 K at 2.95 Å", "O3": "1 Cu at 1.94 Å, 2 Ac at 2.54 Å and 3 K at 2.88 Å"}, "shortest_distances_of_other_pairs_Å": {"Cu–Ac": 3.29, "K–Cu": 3.36, "Cu–Cu": 3.42, "K–Ac": 3.59, "K–K": 3.6, "Ac–Ac": 3.91}, "lowest_mixture_of_other_formulas": [{"formula": "Ac4CuO7", "space_group": "C2/m", "share_of_atoms": 0.5, "formation_energy_eV_per_atom": -3.225, "structure_is_from": "Alexandria"}, {"formula": "K3Cu2O4", "space_group": "Cmcm", "share_of_atoms": 0.375, "formation_energy_eV_per_atom": -1.235, "structure_is_from": "the Materials Project"}, {"formula": "KCuO", "space_group": "I4/mmm", "share_of_atoms": 0.125, "formation_energy_eV_per_atom": -1.151, "structure_is_from": "the Materials Project"}], "energy_above_that_mixture_meV_per_atom": 6}, "notes_on_the_results": {"notes": ["Through its 4 O, Cu shares edges with 4 Ac, and corners with 2 Cu (Cu–O–Cu 173°) and 1 Ac. Through its 7 O, Ac shares edges with 4 Cu and 5 Ac, and a corner with 1 Cu. That count leaves out K.", "Occupations of the d shells' natural orbitals, out of 1 for each spin, with U = 3 eV on Cu: Cu, majority 1.00 × 3, 0.98, 0.96 and minority 1.00 × 3, 0.96, 0.49.", "The electrons with a U may settle in several states, and this is the lowest that a search found in this cell."]}, "run_times": {"relaxation_and_ground_state": ["The learned potential PET-MAD, first guess at the structure, which DFT may not use (12 atoms): 15 s on 4 vCPUs (AMD EPYC).", "r²SCAN+U single point, 5 runs (12 atoms): from 36 s to 69 s (both of those: 60 k-points, spin-polarised) on 4 vCPUs (Intel Xeon), summing to 4.4 min.", "r²SCAN+U single point, 20 runs (spin-polarised): from 12 s (24 atoms, 18 k-points, light settings) to 2.3 min (24 atoms, 120 k-points) on 16 vCPUs, summing to 13 min.", "r²SCAN+U search for the lowest filling of the orbitals, 3 runs (spin-polarised, light settings): from 12 s (12 atoms, 16 k-points) to 29 s (24 atoms, 8 k-points) on 4 vCPUs (Intel Xeon), summing to 60 s.", "r²SCAN+U relaxation, 3 runs (spin-polarised): from 1.8 min to 3.5 min (both of those: 12 atoms, 200 k-points, 8 steps) on 16 vCPUs, summing to 8.1 min.", "r²SCAN+U single point with band energies, 4 runs (24 atoms, spin-polarised): from 27 s (18 k-points, bands at 13 k-points) to 1.7 min (120 k-points, bands at 15 k-points) on 16 vCPUs, summing to 4.2 min.", "r²SCAN+U+SOC single point with band energies (24 atoms, 18 k-points, bands at 13 k-points): 4.9 min on 16 vCPUs (Intel Xeon).", "Together these used 8.5 vCPU-hours."]}}